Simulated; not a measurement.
{"material": "Tl in Ag", "family": "solutes and stacking faults in silver and gold", "design": {"metal": "Ag", "solute": "Tl"}, "subject": "A solute's effect on the intrinsic stacking fault of an fcc metal", "method": "The DFT code: r²SCAN with PAW at 420 eV and Gaussian smearing of 0.2 eV, extrapolated to none. Periodic stacks of six close-packed layers of four atoms, with and without an intrinsic fault, have their atoms relaxed in a fixed cell, on a mesh of 15×15×5 k-points, or 17×17×6 in Cu. A solute's volume comes from the stress in a cube of 108 atoms, which the learned potential PET-OMat relaxes first. It has 6×6×6 k-points, or 3×3×3 where a solute off centre leaves too little symmetry, which moved three solutes' volumes by 0.3 to 0.8 Å³. Solutes from Ti to Co, Nb to Ru and Ta to Os are given a starting spin. If PET-OMat finds that a rattle lowers any stack with the solute, all four start from its rattled minima. Those stacks, and the ones with spin in Ag or Au, have 11×11×4 k-points, or 13×13×5 in Cu.", "check_against_measurements": {"summary": "Six pure metals' faults were compared with the medians of electron microscopy's values (among them Cockayne 1971, Stobbs 1971, Jenkins 1972, Carter 1977, Mills 1989 and Balk 2001), and the ratio between two of them was about 30% off. Five solutes' slopes were 1.6 mJ/m² off for each at.%, against 2.7 for predicting no change: Sn in Ag (Ruff 1967), and in Cu, where ours were all steeper, Al (Carter 1977 and others), Mn (Phil. Mag. A 56, 161, 1987), Zn (Howie 1961) and Ge (J. Phys. Soc. Japan 18 Suppl. II, 118, 1963), the last two being single alloys of 8 to 10 at.% that we set against other studies' pure Cu. A sixth, Mg in Al (Kritzinger 1967), whose measured change is within its own error, was missed by 36. Those slopes took the pure metal as the zero. After tests in thicker stacks the third layer replaced it, and the same five are then 0.95 mJ/m² off, which is no fresh test. Differences between solutes were tested only within Cu, while nothing checks a solute in Au or the added volume.", "properties": {"slope of the stacking-fault energy": {"bar": "missed, with an error of 1.6 mJ/m² on five solutes in Cu and Ag, which is just at the bar and beats the 2.7 of predicting no change, though counting an imprecise measurement in Al would make both about 15, and the slope's zero has since been changed", "least_change_taken_as_resolved": "2.4 mJ/m² per at.%"}}}, "limits": "All is at 0 K. The solute takes the place of a metal atom and lies at random, so it doesn't gather at the fault, and whether it would dissolve or precipitate isn't tested. Each solute has six images of itself two bond lengths away in its layer, with their spins parallel. The third layer is the slope's zero, which leaves out whatever the solute does from afar, as by swelling the lattice. For six solutes in Cu, five of them picked since their third layer lay far from the pure metal's value, stacks of twelve layers gave slopes within 1.0 mJ/m² of these with their own farthest layer as the zero, and within 2.6 with the pure metal as the zero. All four slopes that were checked in Cu were 0.4 to 1.2 mJ/m² too negative, so the sign of a slope smaller than that is unsure. A solute with spin starts from one state in each cell, and no lower one is sought. In the DFT code, another start lowered the unrelaxed stack with the solute beside the fault by 0.04 to 0.06 eV for Ti in Ag, by 0.02 for V in Au, and by under 0.01 for six other pairs. There 0.01 eV is 0.4 mJ/m² in the slope, so the sign of Ti's in Ag is unsure.", "values": [{"property": "volume that one dissolved atom adds", "value": 7.466, "unit": "Å³"}, {"property": "stacking-fault energy of the pure metal", "value": 18.212, "unit": "mJ/m²"}, {"property": "slope of the stacking-fault energy", "value": -1.206, "unit": "mJ/m² per at.%"}], "report": "Ag is fcc here, with a = 4.105 Å and a bulk modulus of 102 GPa.\nIn the grain, Tl (in place of one Ag, 12 neighbours at 2.96 Å and the next at 4.12) changes the volume by +7.47 Å³, or +43% of one Ag atom's. The learned potential PET-OMat relaxed that cell, and r²SCAN's forces on it were too small to ask for a further step.\nAt 0 K, the intrinsic stacking fault of pure Ag costs 18.2 mJ/m². With Tl as a quarter of the first, second or third layer from the fault, it costs 7.7, 13.4 or 18.1. In so thin a stack the solute's images can shift all three alike, so the third is taken as the zero. A random solution has the first two's differences from it on both sides of the fault, so each at.% changes the fault's energy by -1.21 mJ/m².", "cells": [{"cell": "clean grain", "dft_version": "0.2.0", "k_mesh": [6, 6, 6], "energy_eV": -821225.5032094361, "stress_GPa": [[0.0319, -0.0, 0.0], [-0.0, 0.0319, -0.0], [0.0, -0.0, 0.0319]], "total_site_moment_bohr_magnetons": 0.0, "start_made_by": "the ideal lattice", "start_angstrom": {"symbols": ["Ag", "Ag", "Ag", "Ag", "Ag", "Ag", "Ag", "Ag", "Ag", "Ag", "Ag", "Ag", "Ag", "Ag", "Ag", "Ag", "Ag", "Ag", "Ag", "Ag", "Ag", "Ag", "Ag", "Ag", "Ag", "Ag", "Ag", "Ag", "Ag", "Ag", "Ag", "Ag", "Ag", "Ag", "Ag", "Ag", "Ag", "Ag", "Ag", "Ag", "Ag", "Ag", "Ag", "Ag", "Ag", "Ag", "Ag", "Ag", "Ag", "Ag", "Ag", "Ag", "Ag", "Ag", "Ag", "Ag", "Ag", "Ag", "Ag", "Ag", "Ag", "Ag", "Ag", "Ag", "Ag", "Ag", "Ag", "Ag", "Ag", "Ag", "Ag", "Ag", "Ag", "Ag", "Ag", "Ag", "Ag", "Ag", "Ag", "Ag", "Ag", "Ag", "Ag", "Ag", "Ag", "Ag", "Ag", "Ag", "Ag", "Ag", "Ag", "Ag", "Ag", "Ag", "Ag", "Ag", "Ag", "Ag", "Ag", "Ag", "Ag", "Ag", "Ag", "Ag", "Ag", "Ag", "Ag", "Ag"], "cell": [[12.3144, 0.0, 0.0], [0.0, 12.3144, 0.0], [0.0, 0.0, 12.3144]], "positions": [[0.0, 0.0, 0.0], [0.0, 2.0524, 2.0524], [2.0524, 0.0, 2.0524], [2.0524, 2.0524, 0.0], [0.0, 0.0, 4.1048], [0.0, 2.0524, 6.1572], [2.0524, 0.0, 6.1572], [2.0524, 2.0524, 4.1048], [0.0, 0.0, 8.2096], [0.0, 2.0524, 10.262], [2.0524, 0.0, 10.262], [2.0524, 2.0524, 8.2096], [0.0, 4.1048, 0.0], [0.0, 6.1572, 2.0524], [2.0524, 4.1048, 2.0524], [2.0524, 6.1572, 0.0], [0.0, 4.1048, 4.1048], [0.0, 6.1572, 6.1572], [2.0524, 4.1048, 6.1572], [2.0524, 6.1572, 4.1048], [0.0, 4.1048, 8.2096], [0.0, 6.1572, 10.262], [2.0524, 4.1048, 10.262], [2.0524, 6.1572, 8.2096], [0.0, 8.2096, 0.0], [0.0, 10.262, 2.0524], [2.0524, 8.2096, 2.0524], [2.0524, 10.262, 0.0], [0.0, 8.2096, 4.1048], [0.0, 10.262, 6.1572], [2.0524, 8.2096, 6.1572], [2.0524, 10.262, 4.1048], [0.0, 8.2096, 8.2096], [0.0, 10.262, 10.262], [2.0524, 8.2096, 10.262], [2.0524, 10.262, 8.2096], [4.1048, 0.0, 0.0], [4.1048, 2.0524, 2.0524], [6.1572, 0.0, 2.0524], [6.1572, 2.0524, 0.0], [4.1048, 0.0, 4.1048], [4.1048, 2.0524, 6.1572], [6.1572, 0.0, 6.1572], [6.1572, 2.0524, 4.1048], [4.1048, 0.0, 8.2096], [4.1048, 2.0524, 10.262], [6.1572, 0.0, 10.262], [6.1572, 2.0524, 8.2096], [4.1048, 4.1048, 0.0], [4.1048, 6.1572, 2.0524], [6.1572, 4.1048, 2.0524], [6.1572, 6.1572, 0.0], [4.1048, 4.1048, 4.1048], [4.1048, 6.1572, 6.1572], [6.1572, 4.1048, 6.1572], [6.1572, 6.1572, 4.1048], [4.1048, 4.1048, 8.2096], [4.1048, 6.1572, 10.262], [6.1572, 4.1048, 10.262], [6.1572, 6.1572, 8.2096], [4.1048, 8.2096, 0.0], [4.1048, 10.262, 2.0524], [6.1572, 8.2096, 2.0524], [6.1572, 10.262, 0.0], [4.1048, 8.2096, 4.1048], [4.1048, 10.262, 6.1572], [6.1572, 8.2096, 6.1572], [6.1572, 10.262, 4.1048], [4.1048, 8.2096, 8.2096], [4.1048, 10.262, 10.262], [6.1572, 8.2096, 10.262], [6.1572, 10.262, 8.2096], [8.2096, 0.0, 0.0], [8.2096, 2.0524, 2.0524], [10.262, 0.0, 2.0524], [10.262, 2.0524, 0.0], [8.2096, 0.0, 4.1048], [8.2096, 2.0524, 6.1572], [10.262, 0.0, 6.1572], [10.262, 2.0524, 4.1048], [8.2096, 0.0, 8.2096], [8.2096, 2.0524, 10.262], [10.262, 0.0, 10.262], [10.262, 2.0524, 8.2096], [8.2096, 4.1048, 0.0], [8.2096, 6.1572, 2.0524], [10.262, 4.1048, 2.0524], [10.262, 6.1572, 0.0], [8.2096, 4.1048, 4.1048], [8.2096, 6.1572, 6.1572], [10.262, 4.1048, 6.1572], [10.262, 6.1572, 4.1048], [8.2096, 4.1048, 8.2096], [8.2096, 6.1572, 10.262], [10.262, 4.1048, 10.262], [10.262, 6.1572, 8.2096], [8.2096, 8.2096, 0.0], [8.2096, 10.262, 2.0524], [10.262, 8.2096, 2.0524], [10.262, 10.262, 0.0], [8.2096, 8.2096, 4.1048], [8.2096, 10.262, 6.1572], [10.262, 8.2096, 6.1572], [10.262, 10.262, 4.1048], [8.2096, 8.2096, 8.2096], [8.2096, 10.262, 10.262], [10.262, 8.2096, 10.262], [10.262, 10.262, 8.2096]]}, "relaxed_by_dft_angstrom": {"symbols": ["Ag", "Ag", "Ag", "Ag", "Ag", "Ag", "Ag", "Ag", "Ag", "Ag", "Ag", "Ag", "Ag", "Ag", "Ag", "Ag", "Ag", "Ag", "Ag", "Ag", "Ag", "Ag", "Ag", "Ag", "Ag", "Ag", "Ag", "Ag", "Ag", "Ag", "Ag", "Ag", "Ag", "Ag", "Ag", "Ag", "Ag", "Ag", "Ag", "Ag", "Ag", "Ag", "Ag", "Ag", "Ag", "Ag", "Ag", "Ag", "Ag", "Ag", "Ag", "Ag", "Ag", "Ag", "Ag", "Ag", "Ag", "Ag", "Ag", "Ag", "Ag", "Ag", "Ag", "Ag", "Ag", "Ag", "Ag", "Ag", "Ag", "Ag", "Ag", "Ag", "Ag", "Ag", "Ag", "Ag", "Ag", "Ag", "Ag", "Ag", "Ag", "Ag", "Ag", "Ag", "Ag", "Ag", "Ag", "Ag", "Ag", "Ag", "Ag", "Ag", "Ag", "Ag", "Ag", "Ag", "Ag", "Ag", "Ag", "Ag", "Ag", "Ag", "Ag", "Ag", "Ag", "Ag", "Ag", "Ag"], "cell": [[12.3144, 0.0, 0.0], [0.0, 12.3144, 0.0], [0.0, 0.0, 12.3144]], "positions": [[0.0, 0.0, 0.0], [0.0, 2.0524, 2.0524], [2.0524, 0.0, 2.0524], [2.0524, 2.0524, 0.0], [0.0, 0.0, 4.1048], [0.0, 2.0524, 6.1572], [2.0524, 0.0, 6.1572], [2.0524, 2.0524, 4.1048], [0.0, 0.0, 8.2096], [0.0, 2.0524, 10.262], [2.0524, 0.0, 10.262], [2.0524, 2.0524, 8.2096], [0.0, 4.1048, 0.0], [0.0, 6.1572, 2.0524], [2.0524, 4.1048, 2.0524], [2.0524, 6.1572, 0.0], [0.0, 4.1048, 4.1048], [0.0, 6.1572, 6.1572], [2.0524, 4.1048, 6.1572], [2.0524, 6.1572, 4.1048], [0.0, 4.1048, 8.2096], [0.0, 6.1572, 10.262], [2.0524, 4.1048, 10.262], [2.0524, 6.1572, 8.2096], [0.0, 8.2096, 0.0], [0.0, 10.262, 2.0524], [2.0524, 8.2096, 2.0524], [2.0524, 10.262, 0.0], [0.0, 8.2096, 4.1048], [0.0, 10.262, 6.1572], [2.0524, 8.2096, 6.1572], [2.0524, 10.262, 4.1048], [0.0, 8.2096, 8.2096], [0.0, 10.262, 10.262], [2.0524, 8.2096, 10.262], [2.0524, 10.262, 8.2096], [4.1048, 0.0, 0.0], [4.1048, 2.0524, 2.0524], [6.1572, 0.0, 2.0524], [6.1572, 2.0524, 0.0], [4.1048, 0.0, 4.1048], [4.1048, 2.0524, 6.1572], [6.1572, 0.0, 6.1572], [6.1572, 2.0524, 4.1048], [4.1048, 0.0, 8.2096], [4.1048, 2.0524, 10.262], [6.1572, 0.0, 10.262], [6.1572, 2.0524, 8.2096], [4.1048, 4.1048, 0.0], [4.1048, 6.1572, 2.0524], [6.1572, 4.1048, 2.0524], [6.1572, 6.1572, 0.0], [4.1048, 4.1048, 4.1048], [4.1048, 6.1572, 6.1572], [6.1572, 4.1048, 6.1572], [6.1572, 6.1572, 4.1048], [4.1048, 4.1048, 8.2096], [4.1048, 6.1572, 10.262], [6.1572, 4.1048, 10.262], [6.1572, 6.1572, 8.2096], [4.1048, 8.2096, 0.0], [4.1048, 10.262, 2.0524], [6.1572, 8.2096, 2.0524], [6.1572, 10.262, 0.0], [4.1048, 8.2096, 4.1048], [4.1048, 10.262, 6.1572], [6.1572, 8.2096, 6.1572], [6.1572, 10.262, 4.1048], [4.1048, 8.2096, 8.2096], [4.1048, 10.262, 10.262], [6.1572, 8.2096, 10.262], [6.1572, 10.262, 8.2096], [8.2096, 0.0, 0.0], [8.2096, 2.0524, 2.0524], [10.262, 0.0, 2.0524], [10.262, 2.0524, 0.0], [8.2096, 0.0, 4.1048], [8.2096, 2.0524, 6.1572], [10.262, 0.0, 6.1572], [10.262, 2.0524, 4.1048], [8.2096, 0.0, 8.2096], [8.2096, 2.0524, 10.262], [10.262, 0.0, 10.262], [10.262, 2.0524, 8.2096], [8.2096, 4.1048, 0.0], [8.2096, 6.1572, 2.0524], [10.262, 4.1048, 2.0524], [10.262, 6.1572, 0.0], [8.2096, 4.1048, 4.1048], [8.2096, 6.1572, 6.1572], [10.262, 4.1048, 6.1572], [10.262, 6.1572, 4.1048], [8.2096, 4.1048, 8.2096], [8.2096, 6.1572, 10.262], [10.262, 4.1048, 10.262], [10.262, 6.1572, 8.2096], [8.2096, 8.2096, 0.0], [8.2096, 10.262, 2.0524], [10.262, 8.2096, 2.0524], [10.262, 10.262, 0.0], [8.2096, 8.2096, 4.1048], [8.2096, 10.262, 6.1572], [10.262, 8.2096, 6.1572], [10.262, 10.262, 4.1048], [8.2096, 8.2096, 8.2096], [8.2096, 10.262, 10.262], [10.262, 8.2096, 10.262], [10.262, 10.262, 8.2096]]}}, {"cell": "grain with one Tl", "site": "in place of one Ag, 12 neighbours at 2.96 Å and the next at 4.12", "energy_from_the_grain_eV": 0.0, "k_mesh": [6, 6, 6], "energy_eV": -825079.7687166326, "stress_GPa": [[-0.3767, -0.0, -0.0], [-0.0, -0.3767, -0.0], [-0.0, -0.0, -0.3767]], "total_site_moment_bohr_magnetons": 0.0, "start_made_by": "relaxation in the learned potential PET-OMat", "start_angstrom": {"symbols": ["Tl", "Ag", "Ag", "Ag", "Ag", "Ag", "Ag", "Ag", "Ag", "Ag", "Ag", "Ag", "Ag", "Ag", "Ag", "Ag", "Ag", "Ag", "Ag", "Ag", "Ag", "Ag", "Ag", "Ag", "Ag", "Ag", "Ag", "Ag", "Ag", "Ag", "Ag", "Ag", "Ag", "Ag", "Ag", "Ag", "Ag", "Ag", "Ag", "Ag", "Ag", "Ag", "Ag", "Ag", "Ag", "Ag", "Ag", "Ag", "Ag", "Ag", "Ag", "Ag", "Ag", "Ag", "Ag", "Ag", "Ag", "Ag", "Ag", "Ag", "Ag", "Ag", "Ag", "Ag", "Ag", "Ag", "Ag", "Ag", "Ag", "Ag", "Ag", "Ag", "Ag", "Ag", "Ag", "Ag", "Ag", "Ag", "Ag", "Ag", "Ag", "Ag", "Ag", "Ag", "Ag", "Ag", "Ag", "Ag", "Ag", "Ag", "Ag", "Ag", "Ag", "Ag", "Ag", "Ag", "Ag", "Ag", "Ag", "Ag", "Ag", "Ag", "Ag", "Ag", "Ag", "Ag", "Ag", "Ag"], "cell": [[12.3144, 0.0, 0.0], [0.0, 12.3144, 0.0], [0.0, 0.0, 12.3144]], "positions": [[0.001142, 0.002503, 0.005775], [0.001142, 2.09343, 2.096702], [2.092069, 0.002503, 2.096702], [2.092069, 2.09343, 0.005775], [0.001142, 0.002503, 4.121059], [0.001142, 2.058162, 6.162975], [2.056801, 0.002503, 6.162975], [2.059549, 2.060911, 4.119793], [0.001142, 0.002503, 8.204891], [0.001142, 2.09343, 10.229248], [2.092069, 0.002503, 10.229248], [2.059549, 2.060911, 8.206158], [0.001142, 4.117787, 0.005775], [0.001142, 6.159703, 2.061434], [2.059549, 4.116521, 2.064183], [2.056801, 6.159703, 0.005775], [0.001142, 4.118916, 4.122188], [0.001142, 6.159703, 6.162975], [2.057148, 4.110416, 6.162975], [2.057148, 6.159703, 4.113688], [0.001142, 4.118916, 8.203762], [0.001142, 6.159703, 10.264516], [2.059549, 4.116521, 10.261767], [2.057148, 6.159703, 8.212262], [0.001142, 8.201619, 0.005775], [0.001142, 10.225976, 2.096702], [2.059549, 8.202886, 2.064183], [2.092069, 10.225976, 0.005775], [0.001142, 8.20049, 4.122188], [0.001142, 10.261244, 6.162975], [2.057148, 8.20899, 6.162975], [2.059549, 10.258495, 4.119793], [0.001142, 8.20049, 8.203762], [0.001142, 10.225976, 10.229248], [2.059549, 8.202886, 10.261767], [2.059549, 10.258495, 8.206158], [4.116425, 0.002503, 0.005775], [4.115159, 2.060911, 2.064183], [6.158342, 0.002503, 2.061434], [6.158342, 2.058162, 0.005775], [4.117555, 0.002503, 4.122188], [4.109054, 2.058509, 6.162975], [6.158342, 0.002503, 6.162975], [6.158342, 2.058509, 4.113688], [4.117555, 0.002503, 8.203762], [4.115159, 2.060911, 10.261767], [6.158342, 0.002503, 10.264516], [6.158342, 2.058509, 8.212262], [4.117555, 4.118916, 0.005775], [4.109054, 6.159703, 2.061781], [6.158342, 4.110416, 2.061781], [6.158342, 6.159703, 0.005775], [4.108993, 4.110354, 4.113626], [4.108114, 6.159703, 6.162975], [6.158342, 4.109476, 6.162975], [6.158342, 6.159703, 4.112748], [4.108993, 4.110354, 8.212324], [4.109054, 6.159703, 10.264169], [6.158342, 4.110416, 10.264169], [6.158342, 6.159703, 8.213202], [4.117555, 8.20049, 0.005775], [4.115159, 10.258495, 2.064183], [6.158342, 8.20899, 2.061781], [6.158342, 10.261244, 0.005775], [4.108993, 8.209052, 4.113626], [4.109054, 10.260897, 6.162975], [6.158342, 8.20993, 6.162975], [6.158342, 10.260897, 4.113688], [4.108993, 8.209052, 8.212324], [4.115159, 10.258495, 10.261767], [6.158342, 8.20899, 10.264169], [6.158342, 10.260897, 8.212262], [8.200258, 0.002503, 0.005775], [8.201524, 2.060911, 2.064183], [10.224614, 0.002503, 2.096702], [10.224614, 2.09343, 0.005775], [8.199128, 0.002503, 4.122188], [8.207629, 2.058509, 6.162975], [10.259882, 0.002503, 6.162975], [10.257134, 2.060911, 4.119793], [8.199128, 0.002503, 8.203762], [8.201524, 2.060911, 10.261767], [10.224614, 0.002503, 10.229248], [10.257134, 2.060911, 8.206158], [8.199128, 4.118916, 0.005775], [8.207629, 6.159703, 2.061781], [10.257134, 4.116521, 2.064183], [10.259882, 6.159703, 0.005775], [8.20769, 4.110354, 4.113626], [8.208569, 6.159703, 6.162975], [10.259535, 4.110416, 6.162975], [10.259535, 6.159703, 4.113688], [8.20769, 4.110354, 8.212324], [8.207629, 6.159703, 10.264169], [10.257134, 4.116521, 10.261767], [10.259535, 6.159703, 8.212262], [8.199128, 8.20049, 0.005775], [8.201524, 10.258495, 2.064183], [10.257134, 8.202886, 2.064183], [10.224614, 10.225976, 0.005775], [8.20769, 8.209052, 4.113626], [8.207629, 10.260897, 6.162975], [10.259535, 8.20899, 6.162975], [10.257134, 10.258495, 4.119793], [8.20769, 8.209052, 8.212324], [8.201524, 10.258495, 10.261767], [10.257134, 8.202886, 10.261767], [10.257134, 10.258495, 8.206158]]}, "relaxed_by_dft_angstrom": {"symbols": ["Tl", "Ag", "Ag", "Ag", "Ag", "Ag", "Ag", "Ag", "Ag", "Ag", "Ag", "Ag", "Ag", "Ag", "Ag", "Ag", "Ag", "Ag", "Ag", "Ag", "Ag", "Ag", "Ag", "Ag", "Ag", "Ag", "Ag", "Ag", "Ag", "Ag", "Ag", "Ag", "Ag", "Ag", "Ag", "Ag", "Ag", "Ag", "Ag", "Ag", "Ag", "Ag", "Ag", "Ag", "Ag", "Ag", "Ag", "Ag", "Ag", "Ag", "Ag", "Ag", "Ag", "Ag", "Ag", "Ag", "Ag", "Ag", "Ag", "Ag", "Ag", "Ag", "Ag", "Ag", "Ag", "Ag", "Ag", "Ag", "Ag", "Ag", "Ag", "Ag", "Ag", "Ag", "Ag", "Ag", "Ag", "Ag", "Ag", "Ag", "Ag", "Ag", "Ag", "Ag", "Ag", "Ag", "Ag", "Ag", "Ag", "Ag", "Ag", "Ag", "Ag", "Ag", "Ag", "Ag", "Ag", "Ag", "Ag", "Ag", "Ag", "Ag", "Ag", "Ag", "Ag", "Ag", "Ag", "Ag"], "cell": [[12.3144, 0.0, 0.0], [0.0, 12.3144, 0.0], [0.0, 0.0, 12.3144]], "positions": [[0.001142, 0.002503, 0.005775], [0.001142, 2.09343, 2.096702], [2.092069, 0.002503, 2.096702], [2.092069, 2.09343, 0.005775], [0.001142, 0.002503, 4.121059], [0.001142, 2.058162, 6.162975], [2.056801, 0.002503, 6.162975], [2.059549, 2.060911, 4.119793], [0.001142, 0.002503, 8.204891], [0.001142, 2.09343, 10.229248], [2.092069, 0.002503, 10.229248], [2.059549, 2.060911, 8.206158], [0.001142, 4.117787, 0.005775], [0.001142, 6.159703, 2.061434], [2.059549, 4.116521, 2.064183], [2.056801, 6.159703, 0.005775], [0.001142, 4.118916, 4.122188], [0.001142, 6.159703, 6.162975], [2.057148, 4.110416, 6.162975], [2.057148, 6.159703, 4.113688], [0.001142, 4.118916, 8.203762], [0.001142, 6.159703, 10.264516], [2.059549, 4.116521, 10.261767], [2.057148, 6.159703, 8.212262], [0.001142, 8.201619, 0.005775], [0.001142, 10.225976, 2.096702], [2.059549, 8.202886, 2.064183], [2.092069, 10.225976, 0.005775], [0.001142, 8.20049, 4.122188], [0.001142, 10.261244, 6.162975], [2.057148, 8.20899, 6.162975], [2.059549, 10.258495, 4.119793], [0.001142, 8.20049, 8.203762], [0.001142, 10.225976, 10.229248], [2.059549, 8.202886, 10.261767], [2.059549, 10.258495, 8.206158], [4.116426, 0.002503, 0.005775], [4.115159, 2.060911, 2.064183], [6.158342, 0.002503, 2.061434], [6.158342, 2.058162, 0.005775], [4.117555, 0.002503, 4.122188], [4.109055, 2.058509, 6.162975], [6.158342, 0.002503, 6.162975], [6.158342, 2.058509, 4.113688], [4.117555, 0.002503, 8.203762], [4.115159, 2.060911, 10.261767], [6.158342, 0.002503, 10.264516], [6.158342, 2.058509, 8.212262], [4.117555, 4.118916, 0.005775], [4.109055, 6.159703, 2.061781], [6.158342, 4.110416, 2.061781], [6.158342, 6.159703, 0.005775], [4.108993, 4.110354, 4.113626], [4.108114, 6.159703, 6.162975], [6.158342, 4.109476, 6.162975], [6.158342, 6.159703, 4.112748], [4.108993, 4.110354, 8.212324], [4.109055, 6.159703, 10.264169], [6.158342, 4.110416, 10.264169], [6.158342, 6.159703, 8.213202], [4.117555, 8.20049, 0.005775], [4.115159, 10.258495, 2.064183], [6.158342, 8.20899, 2.061781], [6.158342, 10.261244, 0.005775], [4.108993, 8.209052, 4.113626], [4.109055, 10.260897, 6.162975], [6.158342, 8.20993, 6.162975], [6.158342, 10.260897, 4.113688], [4.108993, 8.209052, 8.212324], [4.115159, 10.258495, 10.261767], [6.158342, 8.20899, 10.264169], [6.158342, 10.260897, 8.212262], [8.200258, 0.002503, 0.005775], [8.201524, 2.060911, 2.064183], [10.224614, 0.002503, 2.096702], [10.224614, 2.09343, 0.005775], [8.199129, 0.002503, 4.122188], [8.207629, 2.058509, 6.162975], [10.259882, 0.002503, 6.162975], [10.257134, 2.060911, 4.119793], [8.199129, 0.002503, 8.203762], [8.201524, 2.060911, 10.261767], [10.224614, 0.002503, 10.229248], [10.257134, 2.060911, 8.206158], [8.199129, 4.118916, 0.005775], [8.207629, 6.159703, 2.061781], [10.257134, 4.116521, 2.064183], [10.259882, 6.159703, 0.005775], [8.20769, 4.110354, 4.113626], [8.208569, 6.159703, 6.162975], [10.259536, 4.110416, 6.162975], [10.259536, 6.159703, 4.113688], [8.20769, 4.110354, 8.212324], [8.207629, 6.159703, 10.264169], [10.257134, 4.116521, 10.261767], [10.259536, 6.159703, 8.212262], [8.199129, 8.20049, 0.005775], [8.201524, 10.258495, 2.064183], [10.257134, 8.202886, 2.064183], [10.224614, 10.225976, 0.005775], [8.20769, 8.209052, 4.113626], [8.207629, 10.260897, 6.162975], [10.259536, 8.20899, 6.162975], [10.257134, 10.258495, 4.119793], [8.20769, 8.209052, 8.212324], [8.201524, 10.258495, 10.261767], [10.257134, 8.202886, 10.261767], [10.257134, 10.258495, 8.206158]]}}, {"cell": "close-packed stack, pure, with no fault", "dft_version": "0.2.0", "k_mesh": [15, 15, 5], "energy_eV": -182494.56517566176, "stress_GPa": [[0.1023, 0.0, 0.0], [0.0, 0.1023, 0.0], [0.0, 0.0, -0.0302]], "total_site_moment_bohr_magnetons": 0.0, "start_made_by": "the ideal lattice", "start_angstrom": {"symbols": ["Ag", "Ag", "Ag", "Ag", "Ag", "Ag", "Ag", "Ag", "Ag", "Ag", "Ag", "Ag", "Ag", "Ag", "Ag", "Ag", "Ag", "Ag", "Ag", "Ag", "Ag", "Ag", "Ag", "Ag"], "cell": [[5.805347, -0.0, 0.0], [2.902673, 5.027578, 0.0], [0.0, 0.0, 14.220137]], "positions": [[0.0, 0.0, 0.0], [1.451337, 2.513789, 0.0], [2.902673, -0.0, 0.0], [4.35401, 2.513789, 0.0], [1.451337, 0.83793, 2.370023], [2.902673, 3.351718, 2.370023], [4.35401, 0.83793, 2.370023], [5.805347, 3.351718, 2.370023], [2.902673, 1.675859, 4.740046], [4.35401, 4.189648, 4.740046], [5.805347, 1.675859, 4.740046], [7.256683, 4.189648, 4.740046], [4.35401, 2.513789, 7.110069], [2.902673, 0.0, 7.110069], [1.451337, 2.513789, 7.110069], [-0.0, 0.0, 7.110069], [5.805347, 3.351718, 9.480091], [4.35401, 0.83793, 9.480091], [2.902673, 3.351718, 9.480091], [1.451337, 0.83793, 9.480091], [7.256683, 4.189648, 11.850114], [5.805347, 1.675859, 11.850114], [4.35401, 4.189648, 11.850114], [2.902673, 1.675859, 11.850114]]}, "relaxed_by_dft_angstrom": {"symbols": ["Ag", "Ag", "Ag", "Ag", "Ag", "Ag", "Ag", "Ag", "Ag", "Ag", "Ag", "Ag", "Ag", "Ag", "Ag", "Ag", "Ag", "Ag", "Ag", "Ag", "Ag", "Ag", "Ag", "Ag"], "cell": [[5.805347, 0.0, 0.0], [2.902673, 5.027578, 0.0], [0.0, 0.0, 14.220137]], "positions": [[-0.0, -0.0, 0.0], [1.451336, 2.513789, 0.0], [2.902674, -0.0, 0.0], [4.35401, 2.513789, 0.0], [1.451337, 0.837929, 2.370023], [2.902673, 3.351718, 2.370023], [4.35401, 0.837929, 2.370023], [5.805347, 3.351718, 2.370023], [2.902673, 1.675859, 4.740046], [4.35401, 4.189648, 4.740046], [5.805347, 1.675859, 4.740046], [7.256683, 4.189648, 4.740046], [4.35401, 2.513789, 7.110069], [2.902674, -0.0, 7.110069], [1.451336, 2.513789, 7.110069], [-0.0, -0.0, 7.110069], [5.805347, 3.351718, 9.480091], [4.35401, 0.837929, 9.480091], [2.902673, 3.351718, 9.480091], [1.451337, 0.837929, 9.480091], [7.256683, 4.189648, 11.850114], [5.805347, 1.675859, 11.850114], [4.35401, 4.189648, 11.850114], [2.902673, 1.675859, 11.850114]]}}, {"cell": "close-packed stack, pure, with a fault", "dft_version": "0.2.0", "k_mesh": [15, 15, 5], "energy_eV": -182494.53199913597, "stress_GPa": [[0.1084, -0.0008, 0.0215], [-0.0008, 0.1075, -0.0124], [0.0215, -0.0124, -0.2204]], "total_site_moment_bohr_magnetons": 0.0, "start_made_by": "the ideal lattice", "start_angstrom": {"symbols": ["Ag", "Ag", "Ag", "Ag", "Ag", "Ag", "Ag", "Ag", "Ag", "Ag", "Ag", "Ag", "Ag", "Ag", "Ag", "Ag", "Ag", "Ag", "Ag", "Ag", "Ag", "Ag", "Ag", "Ag"], "cell": [[5.805347, -0.0, 0.0], [2.902673, 5.027578, 0.0], [-1.451337, 0.83793, 14.220137]], "positions": [[0.0, 0.0, 0.0], [1.451337, 2.513789, 0.0], [2.902673, -0.0, 0.0], [4.35401, 2.513789, 0.0], [1.451337, 0.83793, 2.370023], [2.902673, 3.351718, 2.370023], [4.35401, 0.83793, 2.370023], [5.805347, 3.351718, 2.370023], [2.902673, 1.675859, 4.740046], [4.35401, 4.189648, 4.740046], [5.805347, 1.675859, 4.740046], [7.256683, 4.189648, 4.740046], [4.35401, 2.513789, 7.110069], [5.805347, 5.027578, 7.110069], [1.451337, 2.513789, 7.110069], [2.902673, 5.027578, 7.110069], [5.805347, 3.351718, 9.480091], [4.35401, 0.83793, 9.480091], [2.902673, 3.351718, 9.480091], [1.451337, 0.83793, 9.480091], [1.451337, 4.189648, 11.850114], [0.0, 1.675859, 11.850114], [4.35401, 4.189648, 11.850114], [2.902673, 1.675859, 11.850114]]}, "relaxed_by_dft_angstrom": {"symbols": ["Ag", "Ag", "Ag", "Ag", "Ag", "Ag", "Ag", "Ag", "Ag", "Ag", "Ag", "Ag", "Ag", "Ag", "Ag", "Ag", "Ag", "Ag", "Ag", "Ag", "Ag", "Ag", "Ag", "Ag"], "cell": [[5.805347, 0.0, 0.0], [2.902673, 5.027578, 0.0], [-1.451337, 0.83793, 14.220137]], "positions": [[-0.00011, 6.3e-05, 0.003446], [1.451227, 2.513852, 0.003446], [2.902564, 6.3e-05, 0.003446], [4.3539, 2.513852, 0.003446], [1.451288, 0.837958, 2.375123], [2.902624, 3.351747, 2.375123], [4.353961, 0.837958, 2.375123], [5.805298, 3.351747, 2.375123], [2.902654, 1.67587, 4.741737], [4.353991, 4.189659, 4.741737], [5.805328, 1.67587, 4.741737], [7.256664, 4.189659, 4.741737], [4.354029, 2.513778, 7.108378], [5.805366, 5.027567, 7.108378], [1.451356, 2.513778, 7.108378], [2.902692, 5.027567, 7.108378], [5.805396, 3.35169, 9.474992], [4.354059, 0.837901, 9.474992], [2.902722, 3.35169, 9.474992], [1.451386, 0.837901, 9.474992], [1.451446, 4.189585, 11.846668], [0.00011, 1.675796, 11.846668], [4.35412, 4.189585, 11.846668], [2.902783, 1.675796, 11.846668]]}}, {"cell": "close-packed stack, one Tl, with no fault", "k_mesh": [15, 15, 5], "energy_eV": -186348.82340665362, "stress_GPa": [[0.1336, 0.0, -0.0], [0.0, 0.1336, 0.0], [-0.0, 0.0, -0.1324]], "total_site_moment_bohr_magnetons": 0.0, "start_made_by": "the ideal lattice", "start_angstrom": {"symbols": ["Tl", "Ag", "Ag", "Ag", "Ag", "Ag", "Ag", "Ag", "Ag", "Ag", "Ag", "Ag", "Ag", "Ag", "Ag", "Ag", "Ag", "Ag", "Ag", "Ag", "Ag", "Ag", "Ag", "Ag"], "cell": [[5.839288, -0.0, 0.0], [2.919644, 5.056972, 0.0], [0.0, 0.0, 14.303276]], "positions": [[0.0, 0.0, 0.0], [1.459822, 2.528486, 0.0], [2.919644, -0.0, 0.0], [4.379466, 2.528486, 0.0], [1.459822, 0.842829, 2.383879], [2.919644, 3.371314, 2.383879], [4.379466, 0.842829, 2.383879], [5.839288, 3.371314, 2.383879], [2.919644, 1.685657, 4.767759], [4.379466, 4.214143, 4.767759], [5.839288, 1.685657, 4.767759], [7.29911, 4.214143, 4.767759], [4.379466, 2.528486, 7.151638], [2.919644, 0.0, 7.151638], [1.459822, 2.528486, 7.151638], [-0.0, 0.0, 7.151638], [5.839288, 3.371314, 9.535517], [4.379466, 0.842829, 9.535517], [2.919644, 3.371314, 9.535517], [1.459822, 0.842829, 9.535517], [7.29911, 4.214143, 11.919396], [5.839288, 1.685657, 11.919396], [4.379466, 4.214143, 11.919396], [2.919644, 1.685657, 11.919396]]}, "relaxed_by_dft_angstrom": {"symbols": ["Tl", "Ag", "Ag", "Ag", "Ag", "Ag", "Ag", "Ag", "Ag", "Ag", "Ag", "Ag", "Ag", "Ag", "Ag", "Ag", "Ag", "Ag", "Ag", "Ag", "Ag", "Ag", "Ag", "Ag"], "cell": [[5.839288, 0.0, 0.0], [2.919644, 5.056972, 0.0], [0.0, 0.0, 14.303276]], "positions": [[-0.0, -0.0, -0.0], [1.459822, 2.528486, -0.0], [2.919644, -0.0, -0.0], [4.379466, 2.528486, -0.0], [1.478837, 0.853807, 2.45075], [2.919644, 3.349358, 2.45075], [4.360451, 0.853807, 2.45075], [5.839288, 3.371314, 2.404962], [2.919644, 1.685657, 4.80871], [4.381452, 4.212996, 4.788719], [5.839288, 1.687951, 4.788719], [7.297124, 4.212996, 4.788719], [4.379466, 2.528486, 7.151638], [2.919644, -0.0, 7.151638], [1.459822, 2.528486, 7.151638], [-0.0, -0.0, 7.151638], [5.839288, 3.371314, 9.494566], [4.37748, 0.843975, 9.514556], [2.919644, 3.369021, 9.514556], [1.461808, 0.843975, 9.514556], [7.280095, 4.203165, 11.852525], [5.839288, 1.707614, 11.852525], [4.398481, 4.203165, 11.852525], [2.919644, 1.685657, 11.898314]]}}, {"cell": "close-packed stack, one Tl in layer 1 from a fault", "k_mesh": [15, 15, 5], "energy_eV": -186348.80921444844, "stress_GPa": [[0.1813, -0.0003, -0.0101], [-0.0003, 0.1809, 0.0059], [-0.0101, 0.0059, -0.2707]], "total_site_moment_bohr_magnetons": 0.0, "start_made_by": "the ideal lattice", "start_angstrom": {"symbols": ["Tl", "Ag", "Ag", "Ag", "Ag", "Ag", "Ag", "Ag", "Ag", "Ag", "Ag", "Ag", "Ag", "Ag", "Ag", "Ag", "Ag", "Ag", "Ag", "Ag", "Ag", "Ag", "Ag", "Ag"], "cell": [[5.839288, -0.0, 0.0], [2.919644, 5.056972, 0.0], [-1.459822, 0.842829, 14.303276]], "positions": [[0.0, 0.0, 0.0], [1.459822, 2.528486, 0.0], [2.919644, -0.0, 0.0], [4.379466, 2.528486, 0.0], [1.459822, 0.842829, 2.383879], [2.919644, 3.371314, 2.383879], [4.379466, 0.842829, 2.383879], [5.839288, 3.371314, 2.383879], [2.919644, 1.685657, 4.767759], [4.379466, 4.214143, 4.767759], [5.839288, 1.685657, 4.767759], [7.29911, 4.214143, 4.767759], [4.379466, 2.528486, 7.151638], [5.839288, 5.056972, 7.151638], [1.459822, 2.528486, 7.151638], [2.919644, 5.056972, 7.151638], [5.839288, 3.371314, 9.535517], [4.379466, 0.842829, 9.535517], [2.919644, 3.371314, 9.535517], [1.459822, 0.842829, 9.535517], [1.459822, 4.214143, 11.919396], [-0.0, 1.685657, 11.919396], [4.379466, 4.214143, 11.919396], [2.919644, 1.685657, 11.919396]]}, "relaxed_by_dft_angstrom": {"symbols": ["Tl", "Ag", "Ag", "Ag", "Ag", "Ag", "Ag", "Ag", "Ag", "Ag", "Ag", "Ag", "Ag", "Ag", "Ag", "Ag", "Ag", "Ag", "Ag", "Ag", "Ag", "Ag", "Ag", "Ag"], "cell": [[5.839288, 0.0, 0.0], [2.919644, 5.056972, 0.0], [-1.459822, 0.842829, 14.303276]], "positions": [[-8e-06, 4e-06, 0.00168], [1.46587, 2.524994, 0.001952], [2.919724, 0.006905, 0.003055], [4.373526, 2.524964, 0.003055], [1.478645, 0.853368, 2.454591], [2.919928, 3.349743, 2.454591], [4.361148, 0.853404, 2.455525], [5.839631, 3.371116, 2.405614], [2.919339, 1.685833, 4.81172], [4.382042, 4.212656, 4.789584], [5.839596, 1.688642, 4.789343], [7.296679, 4.212384, 4.789343], [4.381337, 2.528817, 7.151443], [5.839937, 5.055186, 7.151443], [1.457802, 2.529652, 7.152889], [2.918893, 5.057405, 7.1473], [5.835177, 3.373688, 9.506362], [4.379421, 0.842855, 9.509431], [2.923474, 3.373739, 9.503993], [1.459637, 0.838299, 9.503993], [1.45982, 4.193692, 11.85014], [0.017711, 1.695885, 11.85014], [4.379148, 4.214327, 11.895015], [2.901553, 1.696102, 11.850554]]}}, {"cell": "close-packed stack, one Tl in layer 2 from a fault", "k_mesh": [15, 15, 5], "energy_eV": -186348.7986764856, "stress_GPa": [[0.1495, 0.001, -0.0087], [0.001, 0.1506, 0.005], [-0.0087, 0.005, -0.2714]], "total_site_moment_bohr_magnetons": 0.0, "start_made_by": "the ideal lattice", "start_angstrom": {"symbols": ["Ag", "Ag", "Ag", "Ag", "Tl", "Ag", "Ag", "Ag", "Ag", "Ag", "Ag", "Ag", "Ag", "Ag", "Ag", "Ag", "Ag", "Ag", "Ag", "Ag", "Ag", "Ag", "Ag", "Ag"], "cell": [[5.839288, -0.0, 0.0], [2.919644, 5.056972, 0.0], [-1.459822, 0.842829, 14.303276]], "positions": [[0.0, 0.0, 0.0], [1.459822, 2.528486, 0.0], [2.919644, -0.0, 0.0], [4.379466, 2.528486, 0.0], [1.459822, 0.842829, 2.383879], [2.919644, 3.371314, 2.383879], [4.379466, 0.842829, 2.383879], [5.839288, 3.371314, 2.383879], [2.919644, 1.685657, 4.767759], [4.379466, 4.214143, 4.767759], [5.839288, 1.685657, 4.767759], [7.29911, 4.214143, 4.767759], [4.379466, 2.528486, 7.151638], [5.839288, 5.056972, 7.151638], [1.459822, 2.528486, 7.151638], [2.919644, 5.056972, 7.151638], [5.839288, 3.371314, 9.535517], [4.379466, 0.842829, 9.535517], [2.919644, 3.371314, 9.535517], [1.459822, 0.842829, 9.535517], [1.459822, 4.214143, 11.919396], [-0.0, 1.685657, 11.919396], [4.379466, 4.214143, 11.919396], [2.919644, 1.685657, 11.919396]]}, "relaxed_by_dft_angstrom": {"symbols": ["Ag", "Ag", "Ag", "Ag", "Tl", "Ag", "Ag", "Ag", "Ag", "Ag", "Ag", "Ag", "Ag", "Ag", "Ag", "Ag", "Ag", "Ag", "Ag", "Ag", "Ag", "Ag", "Ag", "Ag"], "cell": [[5.839288, 0.0, 0.0], [2.919644, 5.056972, 0.0], [-1.459822, 0.842829, 14.303276]], "positions": [[-0.019236, -0.01077, -0.061354], [1.459531, 2.550529, -0.061354], [2.938775, -0.011045, -0.063017], [4.379527, 2.52845, -0.021868], [1.459999, 0.842726, 2.38648], [2.920167, 3.371012, 2.3879], [4.379533, 0.84326, 2.387565], [5.838948, 3.37104, 2.387565], [2.939109, 1.696503, 4.83466], [4.379806, 4.191863, 4.83466], [5.819978, 1.696806, 4.835175], [7.299028, 4.214191, 4.789441], [4.379291, 2.528587, 7.192417], [5.841328, 5.055794, 7.171467], [1.459928, 2.530822, 7.169736], [2.917673, 5.055712, 7.169736], [5.841395, 3.371586, 9.533147], [4.380284, 0.840868, 9.533147], [2.917412, 3.372603, 9.531748], [1.458992, 0.843308, 9.52899], [1.463401, 4.212077, 11.892123], [-5.3e-05, 1.685688, 11.896451], [4.375679, 4.212079, 11.888971], [2.919538, 1.689969, 11.888971]]}}, {"cell": "close-packed stack, one Tl in layer 3 from a fault", "k_mesh": [15, 15, 5], "energy_eV": -186348.79005021806, "stress_GPa": [[0.1436, 0.002, -0.0086], [0.002, 0.1459, 0.005], [-0.0086, 0.005, -0.3224]], "total_site_moment_bohr_magnetons": 0.0, "start_made_by": "the ideal lattice", "start_angstrom": {"symbols": ["Ag", "Ag", "Ag", "Ag", "Ag", "Ag", "Ag", "Ag", "Tl", "Ag", "Ag", "Ag", "Ag", "Ag", "Ag", "Ag", "Ag", "Ag", "Ag", "Ag", "Ag", "Ag", "Ag", "Ag"], "cell": [[5.839288, -0.0, 0.0], [2.919644, 5.056972, 0.0], [-1.459822, 0.842829, 14.303276]], "positions": [[0.0, 0.0, 0.0], [1.459822, 2.528486, 0.0], [2.919644, -0.0, 0.0], [4.379466, 2.528486, 0.0], [1.459822, 0.842829, 2.383879], [2.919644, 3.371314, 2.383879], [4.379466, 0.842829, 2.383879], [5.839288, 3.371314, 2.383879], [2.919644, 1.685657, 4.767759], [4.379466, 4.214143, 4.767759], [5.839288, 1.685657, 4.767759], [7.29911, 4.214143, 4.767759], [4.379466, 2.528486, 7.151638], [5.839288, 5.056972, 7.151638], [1.459822, 2.528486, 7.151638], [2.919644, 5.056972, 7.151638], [5.839288, 3.371314, 9.535517], [4.379466, 0.842829, 9.535517], [2.919644, 3.371314, 9.535517], [1.459822, 0.842829, 9.535517], [1.459822, 4.214143, 11.919396], [-0.0, 1.685657, 11.919396], [4.379466, 4.214143, 11.919396], [2.919644, 1.685657, 11.919396]]}, "relaxed_by_dft_angstrom": {"symbols": ["Ag", "Ag", "Ag", "Ag", "Ag", "Ag", "Ag", "Ag", "Tl", "Ag", "Ag", "Ag", "Ag", "Ag", "Ag", "Ag", "Ag", "Ag", "Ag", "Ag", "Ag", "Ag", "Ag", "Ag"], "cell": [[5.839288, 0.0, 0.0], [2.919644, 5.056972, 0.0], [-1.459822, 0.842829, 14.303276]], "positions": [[-0.000183, 0.000106, -0.038932], [1.458628, 2.529175, -0.01826], [2.919942, -0.001373, -0.016111], [4.380804, 2.528914, -0.016111], [1.440169, 0.832034, 2.322449], [2.919166, 3.393731, 2.322449], [4.398856, 0.831634, 2.322393], [5.83938, 3.371261, 2.366634], [2.919567, 1.685702, 4.76899], [4.379462, 4.214145, 4.76859], [5.839303, 1.685742, 4.76909], [7.299044, 4.214088, 4.76909], [4.399073, 2.539576, 7.215928], [5.839487, 5.034447, 7.215928], [1.44043, 2.539682, 7.217012], [2.919723, 5.056926, 7.170931], [5.838545, 3.371743, 9.573893], [4.381465, 0.841674, 9.551054], [2.920246, 3.373911, 9.550946], [1.457874, 0.841009, 9.550946], [1.461969, 4.213288, 11.915843], [0.001814, 1.684226, 11.915843], [4.377404, 4.215334, 11.921445], [2.917866, 1.686684, 11.912716]]}}], "run_times": ["r²SCAN equation of state in the DFT code (1 atoms): 14 s on 16 vCPUs (Intel Xeon).", "vibrations with the learned potential PET-OMat (108 atoms): 63 s on 16 vCPUs (Intel Xeon).", "search for sites, and vibrations, with the learned potential PET-OMat (108 atoms): 76 s on 16 vCPUs (Intel Xeon).", "r²SCAN relaxation, 4 runs (24 to 108 atoms): 33 to 256 s each on 16 vCPUs (AMD EPYC, Intel Xeon).", "r²SCAN relaxation, 4 runs (24 atoms): 87 to 420 s each on 60 vCPUs (AMD EPYC).", "search for states of lower symmetry with the learned potential PET-OMat (24 atoms): 25 s on 16 vCPUs (Intel Xeon)."]}